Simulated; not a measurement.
{"title": "A matched pair for the selective deposition of HfO₂: Hf(NMe₂)₄, with Si(nPr)(OMe)₃ as the inhibitor, on W(110) and on HfO₂", "precursor": "Hf(NMe₂)₄ [tetrakis(dimethylamido)hafnium]", "inhibitor": "Si(nPr)(OMe)₃ [trimethoxy(propyl)silane]", "co-reactant": "H₂O [water]", "series": ["Selective deposition: Hf(NMe₂)₄ [tetrakis(dimethylamido)hafnium], after Si(nPr)(OMe)₃ [trimethoxy(propyl)silane], on two surfaces. The first is each member in turn, and the second is amorphous HfO₂ with 6.7 OH per nm²", "Selective deposition: Hf(NMe₂)₄ [tetrakis(dimethylamido)hafnium], after each inhibitor, on two surfaces. The first is bare W(110), and the second is amorphous HfO₂ with 6.7 OH per nm²", "Selective deposition: Hf(NMe₂)₄ [tetrakis(dimethylamido)hafnium], after Si(nPr)(OMe)₃ [trimethoxy(propyl)silane], on two surfaces. The first is bare W(110), and the second is each member in turn"], "method": "Plane-wave PAW DFT, on periodic slabs. Learned potentials quenched any glass and proposed the poses and paths, and r²SCAN+rVV10 refined the lowest, so it gives the structures, bond lengths and charges. The other functionals' energies are single points on those structures, with hybrids only where the slab has a gap. A lower pose or path may exist, and only a few sorts of first reaction were searched. On a layer those were up to three sorts at what is left of the surface, and one attack on the inhibitor.", "known_errors": "Such calculations failed our test of whether they predict a measured selectivity. A kinetic rule, which we fixed beforehand, turned their energies into a call of growth on one surface, on the other, or with no selectivity. It was right for 22 of 50 published cases (44%), where always saying “no selectivity” is right for 25. Of the 25 selective cases it got 6 and had 3 backwards, and it called 9 of the other 25 selective. Where all the functionals agreed it was right for 19 of 38. On 24 further cases it got 11, as does that same guess. This tests the slabs, the energies and that rule together, and says nothing of any one energy's accuracy. The simpler comparisons of rates that are given here weren't tested themselves, and neither they nor the methods' agreement should be read as a forecast of whether or where a film grows. Each surface is one small, ideal patch, which is taken to stay as it is. A rate is that of the most reactive site that was found, however scarce, so a face with few such sites can seem as reactive as one with many. Steps, grain boundaries, dirt, later reactions, the precursor's decomposition in the gas and the growth of nuclei are left out, so a ratio of first steps' rates isn't a film's selectivity. This method's transition states missed our check against measurements: r²SCAN+rVV10 put 18 of 19, mostly of small molecules on silicon and metals, lower against the gas than experiments do, and was off by 0.38 eV on average (76% of their mean size, or 3.7 decades in a rate at 250 °C), and rev-vdW-DF2 by 0.30 eV (59%). A second check judged r²SCAN+rVV10's mean errors by pass marks that we fixed beforehand. Its measurements are mostly of small molecules, and its desorptions mostly of weakly bound ones, near 200 K. The 55 free-energy barriers to desorption from metals were 22% off, mostly too high, which passes, but is no better than guessing one value for all (rev-vdW-DF2 was 30% off, mostly too low, and misses). Without Au and Ag r²SCAN+rVV10's error is 32%, which would miss. The 31 on bare oxides and graphite were 18% off, which passes (rev-vdW-DF2 was 29% off, and misses). The 20 prefactors of desorption were 1.5 decades off, mostly too high, which only just passes, but is no better than guessing one value for all. The 16 free-energy barriers to a first reaction on metals were 26% off, mostly too low, which misses (rev-vdW-DF2 was 26% off, mostly too low, and misses). The 14 free-energy barriers to a layer's decomposition on metals were 51% off, mostly too high, which misses, and is no better than guessing one value for all (rev-vdW-DF2 was 50% off, and misses). The worst was four times too high, in a perfect layer that left its fragments no free site, and 3 more layers gave no value. The 10 chances that a precursor reacts at a collision were 4.2 decades off, too high in 8, which misses, and is no better than guessing one value for all (rev-vdW-DF2 was 4.0 decades off, too high in 8, and misses). About half of those references are our estimates from the dose that saturates a face, whereas the calculation is for its best site. The 12 chances that H₂ or CH₄ reacts at a collision with a metal were 1.6 decades off, too high in 12, which passes (rev-vdW-DF2 was 1.0 decades off, too high in 10, and passes). The 43 full layers' densities were 27% off, which misses. On metals the outcome was right for 42 of 43 molecules that react on heating, and 18 of 27 that leave whole, which misses. Another 5 of its slowest cases hadn't ended. No rate was checked for a precursor of Mo, Ru or Hf, on a native oxide, or for any precursor on a layer.", "definitions": "Energies are electronic ones, in eV, with no zero-point term. A binding energy, a top and a reaction energy count from the surface and the molecule apart, and are negative where they lie lower. A reaction's top is its highest saddle, or what stands in for one, and its products may lie higher still. Its barrier is that top above the whole molecule's bound state, as it's given. No barrier was searched between that state and the gas or a path's start, so the desorption barrier is taken as the binding's size. A reaction's values are those of the site where its path was followed, and its product may lie lower at another. A table of the fastest reaction's rates takes each method's own fastest at each temperature. But on a layer each reaction's way in from the gas was followed too, and gives the top where it's the harder step. A layer's loss counts from the intact layer, with any co-reactant apart. It's that of one of the better-held molecules, so a weaker one may go sooner, and the last ones later. A method that has no value for it is given r²SCAN+rVV10's in the fates. Those and the uptakes are a freshly dosed layer's, before any co-reactant. A star marks what is bound to the surface, and ·H a molecule or ligand that has taken up a hydrogen.", "rates": {"about": "Rates are by transition-state theory, from each named method's energies on r²SCAN+rVV10's structures, with a value for each temperature. The spread is the range of the methods' logarithms. rev-vdW-DF2 and optB88-vdW are close kin, so their agreement shows little. Gases are ideal, with their translation, rigid rotation, symmetry number and spin. Calculated vibrations are r²SCAN+rVV10's harmonic ones, of the whole molecule and of the surface's light atoms that it engages. A small imaginary one counts as real, and any under 50 cm⁻¹ is raised to that. Estimated vibrations come from a rule of ours, which turns a gas's rigid motions into soft vibrations and is fitted to calculated ones, so their prefactors are only typical ones. On 919 calculated states, most of them outside that fit, it misses the free energy's thermal part by 12% on average (about 13-fold in a rate at 280 °C), and by far more with bulky ligands, so it's shifted to match a like calculated state where there is one. For a bulky precursor that is bonded or reacting on an insulator's layer, that shift instead comes from fits of ours to how tightly its structure is held, made on about 4,000 calculated states. With each face left out in turn, they miss those states' thermal part by 5% on average (about threefold in a rate at 250 °C). They're less sure in the most crowded states, and at a top that is no saddle. On a conductor's layer the same fits are used, and are less sure, since they were made on insulators. They're corrected there by half of their mean miss on the clean face, for that precursor or else for others. Every site is taken to cover 0.2 nm², to match the calculated one, to ignore its neighbours and to trap each molecule that strikes it while it's empty. Desorption follows from that by detailed balance. “At once” marks a constant over kT/h, about 10¹³ s⁻¹, where this theory fails and no spread is given. A reaction's rate is how fast an unreacted site is converted for good, if that were its only reaction. A product can fall back until its by-product leaves, or until a further step uses it up, which is assumed to take a second. Only the time that a site spends unreacted is counted, so a rate can exceed that step's. A layer's group that leaves as a molecule counts as lost only once it's in the gas. An H atom that splits off an arriving molecule on a metal is assumed not to return. The rate includes the wait for a molecule, so it can't exceed the collisions, and methods that all reach that limit may still differ on the barrier. Tunnelling, other conformers and a weakly bound molecule's free gliding are left out, so the spread isn't the whole error. These are single steps on an ideal face, and not rates of growth.", "celsius": [150, 250, 350], "pressures_Pa": {"precursor": 10, "inhibitor": 100, "co-reactant": 100}}, "surfaces": {"W(110)": {"is": "bare W(110)", "work_function_eV": {"r²SCAN+rVV10": 4.99}}, "HfO₂": {"is": "amorphous HfO₂ with 6.7 OH per nm²", "note": "This is one patch of 1.2 nm² of one glass, whose sites differ from each other and from other patches'.", "slab's_band_edges_from_the_vacuum_eV": {"r²SCAN+rVV10": {"highest_filled": -5.69, "lowest_empty": -1.4}, "HSE06-D3(BJ)": {"highest_filled": -6.39, "lowest_empty": -1.07}}}}, "precursor_on_the_clean_surfaces": {"W(110)": {"whole_molecule": {"held_by": "3 bonds between its Hf and the face's W and 3 bonds between its N and the face's W", "shortest_distances_Å": {"its Hf to the face's W": 2.97, "its N to the face's W": 2.3}, "its_most_stretched_bond": "Hf–N, by 7%", "bader_charge_of_the_bound_molecule_e": -0.37, "binding_energy_eV": {"r²SCAN+rVV10": -4.02, "rev-vdW-DF2": -3.41, "optB88-vdW": -3.36, "spread": "0.66 eV (16%)"}, "vibrations": "calculated", "desorption": {"log10_rate_constant_per_second": {"r²SCAN+rVV10": [-23.7, -14.6, -8.5], "rev-vdW-DF2": [-16.6, -8.8, -3.6], "optB88-vdW": [-15.9, -8.3, -3.2], "spread": [7.8, 6.3, 5.3]}}}, "fastest_reaction_by_r²SCAN+rVV10_at_250_C": {"equation": "Hf(NMe₂)₄ → C₈H₂₃HfN₄* + H*, by C–H scission", "sort": "scission of one of its C–H bonds", "lengths_at_its_top_Å": {"C–H, parting": 1.48}, "bader_charge_of_the_gas's_atoms_at_its_end_e": -1.24, "reaction_energy_eV": {"r²SCAN+rVV10": -4.89, "rev-vdW-DF2": -4.13, "optB88-vdW": -3.96, "spread": "0.93 eV (19%)"}, "vibrations": "calculated"}, "other_reactions": [{"equation": "Hf(NMe₂)₄ → Hf(NMe₂)₃* + NMe₂*", "doubts": ["Some of these results are doubtful; see the notes after them."], "r²SCAN+rVV10": {"reaction_energy_eV": -4.24}, "notes_on_the_results": {"doubts": ["At 250 °C its product mostly falls back.", "One of its bonds parts where no saddle was located, so its saddle is that of another stage."]}}]}, "HfO₂": {"cell": "1.19 nm², 105 atoms before the gas, 1×1 k-points and 540 eV", "doubts": ["Some of these results are doubtful; see the notes after them."], "whole_molecule": {"held_by": "1 bond between its Hf and the face's O, 1 bond between its N and the face's Hf and 1 hydrogen bond between its N and the face's H", "shortest_distances_Å": {"its Hf to the face's O": 2.13, "its N to the face's Hf": 2.33, "its N to the face's H": 1.88}, "its_most_stretched_bond": "Hf–N, by 11%", "bader_charge_of_the_bound_molecule_e": 0.07, "binding_energy_eV": {"r²SCAN+rVV10": -2.19, "rev-vdW-DF2": -1.83, "optB88-vdW": -2.14, "HSE06-D3(BJ)": -2.18, "ωB97M-V": -2.24, "spread": "0.41 eV (19%)"}, "vibrations": "calculated", "desorption": {"log10_rate_constant_per_second": {"r²SCAN+rVV10": [-2.5, 2.2, 5.5], "rev-vdW-DF2": [1.7, 5.7, 8.3], "optB88-vdW": [-1.9, 2.7, 5.9], "HSE06-D3(BJ)": [-2.4, 2.3, 5.5], "ωB97M-V": [-3.2, 1.7, 5.0], "spread": [4.9, 4.0, 3.3]}}}, "fastest_reaction_by_r²SCAN+rVV10_at_250_C": {"equation": "O–H* + Hf(NMe₂)₄ → O–Hf(NMe₂)₃* + HNMe₂", "doubts": ["Some of these results are doubtful; see the notes after them."], "sort": "exchange of its NMe₂ with the face's O–H", "lengths_at_its_top_Å": {"O–H, parting": 1.1, "H–N, forming": 1.5, "Hf–O, forming": 2.56}, "desorption_barrier_of_the_by_product_eV": {"r²SCAN+rVV10": 1.08, "rev-vdW-DF2": 0.94, "optB88-vdW": 1.08, "HSE06-D3(BJ)": 0.92, "ωB97M-V": 1.17, "spread": "0.25 eV (23%)"}, "vibrations": "calculated and estimated", "notes_on_the_results": {"doubts": ["Another proposed path, which might be lower, came to nothing in DFT."]}}, "other_reactions": [{"equation": "Hf(NMe₂)₄ → HfC₈H₂₄N₄(H)*, with what it took from the face in brackets", "no_result": "DFT followed it, but its top, its product or its rate was unsound, so its values are left out. As calculated it wasn't clearly faster than those that are given, though it might be."}, {"equation": "Hf(NMe₂)₄ → Hf(NMe₂)₃* + NMe₂*", "no_result": "DFT followed it, but its top, its product or its rate was unsound, so its values are left out. As calculated it wasn't clearly faster than those that are given, though it might be."}], "notes_on_the_results": {"doubts": ["The face has rearranged under the bound molecule, in that 1 of its Hf–O bonds parted. The binding includes that, and no barrier to it was searched for."]}}}, "inhibitor_on_the_clean_surfaces": {"W(110)": {"doubts": ["Some of these results are doubtful; see the notes after them."], "whole_molecule": {"held_by": "2 bonds between its Si and the face's W and 4 bonds between its O and the face's W", "shortest_distances_Å": {"its Si to the face's W": 2.61, "its O to the face's W": 2.15}, "its_most_stretched_bond": "Si–O, by 26%", "bader_charge_of_the_bound_molecule_e": -0.95, "binding_energy_eV": {"r²SCAN+rVV10": -2.41, "rev-vdW-DF2": -2.03, "optB88-vdW": -2.0, "spread": "0.41 eV (17%)"}, "vibrations": "calculated", "desorption": {"log10_prefactor_per_second_at_250_C": 21.8, "log10_rate_constant_per_second": {"r²SCAN+rVV10": [-6.4, -1.0, 2.6], "rev-vdW-DF2": [-1.8, 2.7, 5.8], "optB88-vdW": [-1.5, 3.0, 6.0], "spread": [4.9, 4.0, 3.4]}}}, "fastest_reaction_by_r²SCAN+rVV10_at_250_C": {"equation": "Si(nPr)(OMe)₃ → C₆H₁₅O₃Si* + H*, by C–H scission", "doubts": ["Some of these results are doubtful; see the notes after them."], "sort": "scission of one of its C–H bonds", "lengths_at_its_top_Å": {"C–H, parting": 1.46}, "bader_charge_of_the_gas's_atoms_at_its_end_e": -1.93, "reaction_energy_eV": {"r²SCAN+rVV10": -3.48, "rev-vdW-DF2": -2.91, "optB88-vdW": -2.77, "spread": "0.71 eV (20%)"}, "vibrations": "calculated and estimated", "log10_prefactor_per_second_at_250_C": 13.6, "notes_on_the_results": {"doubts": ["In its product's settled form a further bond (Si–O) is 53% longer than in the gas, and so has all but parted.", "Its reaction energy is that of a lower form of the product, to which no way was calculated."]}}, "other_reactions": [{"equation": "Si(nPr)(OMe)₃ → Si(nPr)(OMe)₂* + OMe*", "doubts": ["Some of these results are doubtful; see the notes after them."], "r²SCAN+rVV10": {"reaction_energy_eV": -3.14}, "notes_on_the_results": {"doubts": ["Its reaction energy is that of a lower form of the product, to which no way was calculated."]}}], "notes_on_the_results": {"doubts": ["The bound molecule has a bond far longer than in the gas (Si–O, by 26%), so it's only loosely called whole."]}}, "HfO₂": {"cell": "1.19 nm², 105 atoms before the gas, 1×1 k-points and 540 eV", "whole_molecule": {"held_by": "1 bond between its O and the face's Hf and 1 hydrogen bond between its O and the face's H", "shortest_distances_Å": {"its O to the face's Hf": 2.37, "its O to the face's H": 1.99}, "bader_charge_of_the_bound_molecule_e": 0.01, "binding_energy_eV": {"r²SCAN+rVV10": -1.54, "rev-vdW-DF2": -1.2, "optB88-vdW": -1.58, "HSE06-D3(BJ)": -1.63, "ωB97M-V": -1.67, "spread": "0.47 eV (31%)"}, "vibrations": "calculated", "desorption": {"log10_prefactor_per_second_at_250_C": 20.7, "log10_rate_constant_per_second": {"r²SCAN+rVV10": [3.7, 7.0, 9.2], "rev-vdW-DF2": [7.8, 10.3, 12.0], "optB88-vdW": [3.3, 6.7, 8.9], "HSE06-D3(BJ)": [2.7, 6.2, 8.5], "ωB97M-V": [2.2, 5.7, 8.1], "spread": [5.6, 4.6, 3.9]}}}, "fastest_reaction_by_r²SCAN+rVV10_at_250_C": {"equation": "O–H* + Si(nPr)(OMe)₃ → O–Si(nPr)(OMe)₂* + MeOH", "sort": "exchange of its OMe with the face's O–H", "lengths_at_its_top_Å": {"O–H, parting": 1.24, "Si–O, parting": 1.88, "H–O, forming": 1.19, "Si–O, forming": 1.64}, "reaction_energy_with_the_by_product_in_the_gas_eV": {"r²SCAN+rVV10": -0.8, "rev-vdW-DF2": -0.69, "optB88-vdW": -0.84, "HSE06-D3(BJ)": -0.94, "ωB97M-V": -0.83, "spread": "0.25 eV (31%)"}, "the_same_with_the_product_settled_to_a_lower_form_which_the_rates_do_not_use_eV": {"r²SCAN+rVV10": -1.09, "rev-vdW-DF2": -0.87, "optB88-vdW": -1.13, "HSE06-D3(BJ)": -1.22, "ωB97M-V": -1.2, "spread": "0.35 eV (32%)"}, "desorption_barrier_of_the_by_product_eV": {"r²SCAN+rVV10": 1.14, "rev-vdW-DF2": 1.02, "optB88-vdW": 1.12, "HSE06-D3(BJ)": 1.05, "ωB97M-V": 1.12, "spread": "0.12 eV (11%)"}, "vibrations": "calculated", "log10_prefactor_per_second_at_250_C": 10.9}, "other_reactions": [{"equation": "Si(nPr)(OMe)₃ → Si(nPr)(OMe)₂* + OMe*, with further changes of bonds", "r²SCAN+rVV10": {"reaction_energy_eV": -1.93}, "notes_on_the_results": {"doubts": ["At 250 °C its product mostly falls back.", "Bonds other than its own changed too, and the energies include that.", "A path with a saddle 0.19 eV lower was passed over, for its poorer product or its other stages."]}}]}}, "inhibitor_layers": {"W(110)": {"form": "a layer of SiC₅H₁₃O₂ and CH₂O from Si(nPr)(OMe)₃, held by Si–W and O–W bonds (Si(nPr)(OMe)₃ → SiC₅H₁₃O₂* + CH₂O* + ½ H₂)", "doubts": ["Some of these results are doubtful; see the notes after them."], "molecules_in_the_cell": 3, "molecules_per_nm2": 2.0, "height_Å": 6.3, "bonds_to_the_face_of_its_largest_fragment": {"Si–W": {"for_each_molecule": 1.0, "mean_Å": 2.51}, "O–W": {"for_each_molecule": 2.0, "mean_Å": 2.21}}, "share_of_the_face_hidden_from_above": 0.98, "widest_opening_from_above_Å": 0.8, "widest_opening_with_one_missing_Å": 5.0, "energy_of_adding_the_first_eV": {"r²SCAN+rVV10": -2.94, "rev-vdW-DF2": -2.58, "optB88-vdW": -2.53, "spread": "0.41 eV (14%)"}, "loss_by_heat": {"equation": "C₅H₁₃O₂Si* → C₃H₇* + C₂H₆O₂Si*", "doubts": ["Some of these results are doubtful; see the notes after them."], "reaction_energy_eV": {"r²SCAN+rVV10": 1.3, "rev-vdW-DF2": 1.28, "optB88-vdW": 1.33, "spread": "0.05 eV (4%)"}, "vibrations": "estimated", "notes_on_the_results": {"doubts": ["By r²SCAN+rVV10 at 250 °C its product mostly falls back, so its rate of crossing is an upper limit on its decomposing by this path.", "A stretch of its way has no located saddle, and a higher one may lie there.", "Its top has no imaginary vibration among the atoms that were moved, so it's very flat, or needs more of the face to move.", "In C₅H₁₃O₂Si* → C₃H₇* + C₂H₆O₂Si* nothing was followed to the gas. Its products lie where the path ended, which may be far above their lowest places. So the molecule may decompose nearly as fast as it crosses that top.", "Its molecules also rest on the face by a fully bonded N, O or S. Scissions at that atom weren't searched, so the layer may go far sooner than this."]}}, "notes_on_the_results": {"doubts": ["The program warned of the cell with 4 molecules (density in vacuum)."]}}, "HfO₂": {"form": "a layer of SiC₅H₁₃O₂ from Si(nPr)(OMe)₃, held by Si–O bonds, in place of some of the face's H (Si(nPr)(OMe)₃ + H* → SiC₅H₁₃O₂* + CH₄O)", "molecules_in_the_cell": 3, "molecules_per_nm2": 2.5, "height_Å": 4.5, "bonds_to_the_face": {"Si–O": {"for_each_molecule": 1.0, "mean_Å": 1.61}, "O–Hf": {"for_each_molecule": 0.7, "mean_Å": 2.52}}, "hydrogen_bonds": {"the face's O–H to its O": {"for_each_molecule": 0.7, "mean_Å": 1.82}}, "share_of_the_face_hidden_from_above": 0.96, "widest_opening_from_above_Å": 1.4, "widest_opening_with_one_missing_Å": 4.1, "face's_protons_left_in_the_cell": {"O–H": 5}, "energy_of_adding_the_first_eV": {"r²SCAN+rVV10": -1.0, "rev-vdW-DF2": -0.85, "optB88-vdW": -1.1, "HSE06-D3(BJ)": -1.19, "ωB97M-V": -1.07, "spread": "0.34 eV (34%)"}, "loss_by_heat": {"equation": "C₅H₁₃O₃Si* + H* → C₅H₁₄O₃Si", "doubts": ["Some of these results are doubtful; see the notes after them."], "note": "In r²SCAN+rVV10 its top is crossed far faster than this, and the rate is set by the escape of what leaves.", "reaction_energy_with_the_by_product_adsorbed_eV": {"r²SCAN+rVV10": 1.12, "rev-vdW-DF2": 0.99, "optB88-vdW": 1.06, "HSE06-D3(BJ)": 1.07, "ωB97M-V": 1.21, "spread": "0.22 eV (20%)"}, "reaction_energy_with_the_by_product_in_the_gas_eV": {"r²SCAN+rVV10": 2.25, "rev-vdW-DF2": 1.91, "optB88-vdW": 2.3, "HSE06-D3(BJ)": 2.2, "ωB97M-V": 2.36, "spread": "0.45 eV (20%)"}, "vibrations": "calculated", "notes_on_the_results": {"doubts": ["A stretch of its way has no located saddle, and a higher one may lie there.", "The layer is crowded, in that its weakest molecule gains 0.5 eV less than a lone one in r²SCAN+rVV10. Any one molecule's loss can relieve that, so a fast loss may only thin the layer."]}}, "loss_by_H₂O": {"equation": "C₅H₁₃O₃Si* + H₂O → C₅H₁₄O₃Si + OH*", "doubts": ["Some of these results are doubtful; see the notes after them."], "reaction_energy_with_the_by_product_in_the_gas_eV": {"r²SCAN+rVV10": 0.92, "rev-vdW-DF2": 0.76, "optB88-vdW": 1.06, "HSE06-D3(BJ)": 0.99, "ωB97M-V": 1.02, "spread": "0.30 eV (33%)"}, "vibrations": "calculated", "log10_rate_per_molecule_per_second": {"r²SCAN+rVV10": [-0.5, -0.1, 0.2], "rev-vdW-DF2": [-1.5, -0.9, -0.6], "optB88-vdW": [-1.6, -0.5, -0.2], "HSE06-D3(BJ)": [-1.9, -1.3, -0.9], "ωB97M-V": [-1.8, -1.2, -0.7], "spread": [1.4, 1.2, 1.1]}, "notes_on_the_results": {"doubts": ["The layer is crowded, in that its weakest molecule gains 0.5 eV less than a lone one in r²SCAN+rVV10. Any one molecule's loss can relieve that, so a fast loss may only thin the layer."]}}}}, "precursor_on_a_full_layer": {"W(110)": {"note": "These take the layer as given, though r²SCAN+rVV10 doesn't show it to stay at 350 °C.", "cell": "1.48 nm², with 159 atoms in the slab and its layer, 2×2 k-points and a cutoff of 540 eV", "doubts": ["Some of these results are doubtful; see the notes after them."], "whole_molecule": {"held_by": "no bond or hydrogen bond, going by distances", "shortest_distances_Å": {"its H to an inhibitor's H": 2.02}, "height_of_its_Hf_above_the_undisturbed_layer's_highest_heavy_atom_Å": 1.0, "bader_charge_of_the_bound_molecule_e": 0.01, "binding_energy_eV": {"r²SCAN+rVV10": -0.89, "rev-vdW-DF2": -0.74, "optB88-vdW": -1.1, "spread": "0.36 eV (40%)"}, "vibrations": "estimated", "desorption": {"log10_prefactor_per_second_at_250_C": 19.1, "log10_rate_constant_per_second": {"r²SCAN+rVV10": [9.8, 11.6, 12.8], "rev-vdW-DF2": [11.7, "at once", "at once"], "optB88-vdW": [7.4, 9.6, 11.1], "spread": [4.3, null, null]}}}, "fastest_reaction_by_r²SCAN+rVV10_at_250_C": {"equation": "Hf(NMe₂)₄ → C₈H₂₃HfN₄* + H*, by C–H scission", "doubts": ["Some of these results are doubtful; see the notes after them."], "sort": "scission of one of its C–H bonds", "lengths_at_its_top_Å": {"C–H, parting": 1.59}, "vibrations": "estimated", "log10_prefactor_per_second_at_250_C": 10.4, "notes_on_the_results": {"doubts": ["By r²SCAN+rVV10 at 250 °C its H could return within a second, so its rate holds only if that H is carried off.", "Its saddle wasn't followed down to the reactants and the products.", "The search moved inhibitors by up to 2.5 Å across the face, and the energies include that. No barrier to those moves was calculated, so the layer may block more than this shows."]}}, "other_reactions": [{"equation": "Hf(NMe₂)₄ → Hf(NMe₂)₃* + NMe₂*", "doubts": ["Some of these results are doubtful; see the notes after them."], "notes_on_the_results": {"doubts": ["At 250 °C its product mostly falls back.", "The search moved inhibitors by up to 2.8 Å across the face, and the energies include that. No barrier to those moves was calculated, so the layer may block more than this shows."]}}, {"equation": "[CH₂O]* + Hf(NMe₂)₄ → NMe₂* + [CH₂O]Hf(NMe₂)₃*, where the inhibitor's group is in square brackets", "doubts": ["Some of these results are doubtful; see the notes after them."], "notes_on_the_results": {"doubts": ["At 250 °C its product mostly falls back.", "Its saddle wasn't followed down to the reactants and the products."]}}], "notes_on_the_results": {"doubts": ["The search moved inhibitors by up to 2.4 Å across the face, and the energies include that. No barrier to those moves was calculated, so the layer may block more than this shows."]}}, "HfO₂": {"note": "These take the layer as given, though r²SCAN+rVV10 doesn't show it to stay at 250 or 350 °C.", "cell": "1.19 nm², with 165 atoms in the slab and its layer, 1×1 k-points and a cutoff of 540 eV", "not_searched": ["The clean face's reaction Hf(NMe₂)₄ → Hf(NMe₂)₃* + NMe₂* wasn't searched here."], "whole_molecule": {"held_by": "no bond or hydrogen bond, going by distances", "shortest_distances_Å": {"its Hf to an inhibitor's H": 3.48}, "height_of_its_Hf_above_the_undisturbed_layer's_highest_heavy_atom_Å": 2.2, "bader_charge_of_the_bound_molecule_e": 0.01, "binding_energy_eV": {"r²SCAN+rVV10": -0.69, "rev-vdW-DF2": -0.58, "optB88-vdW": -0.91, "HSE06-D3(BJ)": -0.7, "ωB97M-V": -0.78, "spread": "0.33 eV (48%)"}, "vibrations": "estimated", "desorption": {"log10_rate_constant_per_second": {"r²SCAN+rVV10": [12.2, "at once", "at once"], "rev-vdW-DF2": ["at once", "at once", "at once"], "optB88-vdW": [9.5, 11.4, 12.6], "HSE06-D3(BJ)": [12.1, "at once", "at once"], "ωB97M-V": [11.1, 12.6, "at once"]}}}, "fastest_reaction_by_r²SCAN+rVV10_at_250_C": {"equation": "Hf(NMe₂)₄ → HfC₈H₂₄N₄(H)*, with what it took from the face in brackets", "doubts": ["Some of these results are doubtful; see the notes after them."], "sort": "a reaction in which the face's O–H bond parts", "lengths_at_its_top_Å": {"O–H, parting": 1.23, "N–H, forming": 1.33}, "vibrations": "estimated", "log10_prefactor_per_second_at_250_C": 8.8, "notes_on_the_results": {"doubts": ["By r²SCAN+rVV10 at 250 °C its product mostly falls back, so its rate rests on the assumed further step, and would be higher if that is quicker.", "Its saddle wasn't followed down to the reactants and the products.", "Other bonds changed too, or an inhibitor was pushed up, and the energies include that."]}}, "other_reactions": [{"equation": "O–H* + Hf(NMe₂)₄ → O–Hf(NMe₂)₃* + HNMe₂", "doubts": ["Some of these results are doubtful; see the notes after them."], "r²SCAN+rVV10": {"reaction_energy_with_the_by_product_in_the_gas_eV": 0.44}, "notes_on_the_results": {"doubts": ["Its saddle wasn't followed down to the reactants and the products.", "Other bonds changed too, or an inhibitor was pushed up, and the energies include that."]}}]}}, "precursor_on_a_layer_with_one_molecule_missing": {"W(110)": {"note": "These take the layer as given, though r²SCAN+rVV10 doesn't show it to stay at 350 °C.", "cell": "1.48 nm², with 134 atoms in the slab and its layer, 2×2 k-points and a cutoff of 540 eV", "not_searched": ["No further reaction was searched, since in the learned potential the precursor reacts freely with the face itself."], "whole_molecule": {"held_by": "bonding of its Hf to an inhibitor's O and bonding of its N to the face's W", "shortest_distances_Å": {"its N to the face's W": 2.31, "its Hf to an inhibitor's O": 2.3}, "height_of_its_Hf_above_the_undisturbed_layer's_highest_heavy_atom_Å": -1.4, "bader_charge_of_the_bound_molecule_e": -0.02, "binding_energy_eV": {"r²SCAN+rVV10": -1.97, "rev-vdW-DF2": -1.56, "optB88-vdW": -1.9, "spread": "0.41 eV (21%)"}, "vibrations": "estimated", "desorption": {"log10_prefactor_per_second_at_250_C": 23.6, "log10_rate_constant_per_second": {"r²SCAN+rVV10": [0.1, 4.6, 7.6], "rev-vdW-DF2": [5.0, 8.6, 11.0], "optB88-vdW": [1.0, 5.3, 8.2], "spread": [4.9, 4.0, 3.4]}}}, "fastest_reaction_by_r²SCAN+rVV10_at_250_C": {"equation": "Hf(NMe₂)₄ → C₈H₂₃HfN₄* + H*, by C–H scission", "sort": "scission of one of its C–H bonds", "lengths_at_its_top_Å": {"C–H, parting": 1.47}, "reaction_energy_eV": {"r²SCAN+rVV10": -3.08, "rev-vdW-DF2": -2.47, "optB88-vdW": -2.65, "spread": "0.61 eV (20%)"}, "vibrations": "estimated", "log10_prefactor_per_second_at_250_C": 13.1, "notes_on_the_results": {"doubts": ["The search met a form of the layer that lies 0.20 eV below the one that it was given, and its energies count from that."]}}, "notes_on_the_results": {"doubts": ["The search met a form of the layer that lies 0.20 eV below the one that it was given, and its energies count from that."]}}}, "comparison": {"about": "These are calculated steps on ideal slabs, and no forecast of whether or where a film grows, even where the methods agree. A rule that we built on such steps called 22 of 50 published cases of selective deposition rightly (44%), where always saying “no selectivity” gets 25. What follows comes from the same states as the rates above. The precursor's uptake is how often an empty site gains it for at least a second. Where the bound molecule stays that long, every collision is assumed to count, less any that a calculated saddle before that state turns back. Otherwise it's the collisions times the chance of its likeliest reaction that leaves its central atom there. It has a range where a product can fall back or carry that atom off, or where the whole molecule, if it ignored its neighbours, would fill most sites but leaves within a second, as the further step that uses that state up takes a second or no time. Where r²SCAN+rVV10 has a by-product leave within that second, its calculated exit is the further step, and gives no range. By our own criterion the inhibitor stays where a lone molecule takes the layer's form within 100 s at 100 Pa, and then can't return to the gas within a second. A form that loses an H to a metal, or an acidic one to a bare metallic nitride's N or a metal's adsorbed O (whose hop to the metal is assumed), stays instead unless it's over 0.2 eV uphill in free energy, with that H adsorbed or gone as H₂ at 0.1 Pa, and always where we lack the H's energy. The layer is then taken to be complete, unless heat removes one of its molecules, or takes one over the top of a scission on a metal (other than a β hydrogen's), within a second, which may only thin it, and the precursor then has no rate. Nor has it where a form that wouldn't last crosses such a top, or loses one of two fragments other than H, sooner than it returns to the gas. Otherwise, where no form stays the surface is taken to be clean, though a few molecules may still break there, and where only another form does, whose layer wasn't calculated, the precursor has no rate. A layer is full by our own cut-off on what a further molecule gains, and a missing molecule's site is as it was before the inhibitor came. Further bonds, cross-links and reactions of a molecule's leftover ligands are left out, and only a few sorts of loss were searched. A form that has given off a by-product is assumed not to return, though on a hydroxylated oxide it might, by taking a neighbouring OH's proton.", "the_inhibitor's_fate": {"W(110)": {"note": "These leave out a possible way of decomposing, which wasn't searched.", "r²SCAN+rVV10": ["stays unless it decomposes", "stays unless it decomposes", "may decompose"], "rev-vdW-DF2": ["stays unless it decomposes", "stays unless it decomposes", "may decompose"], "optB88-vdW": ["stays unless it decomposes", "stays unless it decomposes", "may decompose"]}, "HfO₂": {"r²SCAN+rVV10": ["stays", "thins or decomposes", "thins or decomposes"], "rev-vdW-DF2": ["thins or decomposes", "thins or decomposes", "thins or decomposes"], "optB88-vdW": ["stays", "thins or decomposes", "thins or decomposes"], "HSE06-D3(BJ)": ["stays", "thins or decomposes", "thins or decomposes"], "ωB97M-V": ["stays", "stays", "thins or decomposes"]}}, "log10_of_the_precursor's_uptake_on_W(110)_over_that_on_HfO₂": {"without the inhibitor": {"r²SCAN+rVV10": [0.0, 0.0, 0.0], "rev-vdW-DF2": [0.0, 0.0, 0.2], "optB88-vdW": [0.0, 0.0, 0.0], "spread": [0.0, 0.0, 0.2]}}, "at_250_C": {"the inhibitor": "By r²SCAN+rVV10, on W(110) the inhibitor stays unless it decomposes, and on HfO₂ it thins or decomposes. On W(110) heat breaks up a better-held molecule of the layer in very roughly 10^2 s (C₅H₁₃O₂Si* → C₃H₇* + C₂H₆O₂Si*, +1.3 eV), though its fragments lie so high, where its path ended, that they would nearly always rejoin. What that leaves can differ from the calculated gap. On W(110) the layer may decompose far sooner than calculated, by a scission that wasn't searched. On W(110) each of its molecules keeps a reactive group on its Si, whose further reactions are left out. On W(110) no rate is given for the layer's loss by H₂O. On HfO₂ heat removes a better-held molecule of the layer in very roughly 10^-1 s (C₅H₁₃O₃Si* + H* → C₅H₁₄O₃Si, +2.2 eV), which may only thin it, as it's crowded. What that leaves can differ from the calculated gap. On HfO₂ H₂O removes a better-held molecule of the layer in about 10^0 s (C₅H₁₃O₃Si* + H₂O → C₅H₁₄O₃Si + OH*, +0.9 eV), which may only thin it, as it's crowded. What that leaves can differ from the calculated gap. By ωB97M-V, on HfO₂ it stays.", "without the inhibitor": "By r²SCAN+rVV10, on W(110) the precursor binds by 4.0 eV and stays, and is assumed to be taken up at every collision, which is an upper limit, as any barrier on its way in is left out. On HfO₂ the precursor is taken up by reacting (O–H* + Hf(NMe₂)₄ → O–Hf(NMe₂)₃* + HNMe₂), at about 10^4 s⁻¹. Its calculated uptake is within tenfold on the two by all 3 methods. It's over 1 s⁻¹ on both by all 3 methods."}}}